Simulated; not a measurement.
{"formula": "IrSi", "space_group": "Pnma", "property": "relaxed structure and ground state", "method": {"name": "revPBE", "program": "dft", "in_general": "The crystal is relaxed with density functional theory in a plane-wave PAW code, using revPBE, a GGA functional, with spin. DFT starts from a learned potential's guess (PET-MAD or PET-OMat) where that lies near the starting structure, and from the starting structure too where the guess goes far. A few collinear magnetic orders are tried wherever a moment survives, and the relaxation keeps the starting symmetry unless such an order lowers it. All this is at 0 K, for perfectly ordered crystals, without zero-point energy, spin–orbit coupling, a Hubbard U or long-range dispersion forces."}, "values": {"volume_Å3_per_atom": 14.53, "density_g_per_cm3": 12.59, "formation_energy_eV_per_atom": -0.669, "band_gap_eV": 0.0, "magnetic_order": "none"}, "structure": {"cell": {"a": 5.589, "b": 3.284, "c": 6.331}, "sites": [["Ir", "4c", 0.0015, 0.25, 0.2053], ["Si", "4c", 0.1819, 0.25, 0.5631]], "relaxed_in": "revPBE", "starting_structure": "a measured one from the Crystallography Open Database", "before_relaxation": {"space_group": "Pnma", "cell": {"a": 5.558, "b": 3.211, "c": 6.273}, "sites": [["Ir", "4c", 0.005, 0.25, 0.2], ["Si", "4c", 0.19, 0.25, 0.57]]}}, "measured": ["Measured at an unlisted temperature: a = 5.558 Å, b = 3.211 Å and c = 6.273 Å (Korst et al., Journal of Physical Chemistry 61, 1541, 1957; COD 1527672). The relaxed volume is 3.8% larger. In the measured cell, the relaxed fractional coordinates put every atom within 0.07 Å of its measured place."], "notes_on_the_results": {"notes": ["Relaxed IrSi: space group Pnma, 8 atoms in the primitive cell, 14.53 Å³ per atom, 12.59 g/cm³", "Neighbours: Ir has 6 Si at 2.43 to 2.58 Å and 4 Ir (2 at 2.85 and 2 at 3.07 Å). Si has 6 Ir at 2.43 to 2.58 Å and 2 Si at 2.73 Å.", "Formation energy: −0.669 eV per atom, from fcc Ir (space group Fm-3m) and Si (space group Fd-3m).", "Magnetism: no moments. No lower state came from starting with parallel spins.", "Band gap (revPBE): none, so it is a metal. The density of states at the Fermi level, averaged over about 0.1 eV, is 0.40 per eV per atom."]}, "run_times": {"this_calculation": ["revPBE single point, 5 runs (8 atoms): from 5 s (280 k-points, light settings) to 9 s (756 k-points) on 4 vCPUs (AMD EPYC), summing to 36 s.", "revPBE relaxation (8 atoms, 320 k-points, 8 steps): 16 s on 4 vCPUs (AMD EPYC).", "revPBE single point with band energies (8 atoms, 400 k-points, bands at 325 k-points): 12 s on 4 vCPUs (AMD EPYC).", "Together these used 4.3 vCPU-minutes."]}}